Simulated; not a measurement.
{"material": "Nb₂Se on Si(001)", "family": "metallic compounds on silicon and germanium", "design": {"semiconductor": "Si", "face": "(001)", "contact": "Nb2Se"}, "name": "Nb₂Se on Si(001)", "semiconductor": "Si", "semiconductor_face": "(001)", "contact": "Nb2Se", "contact_structure": "relaxed from COD 2106860", "contact_space_group": "C2/m", "spin": "none, so any magnetic order is left out", "terminating_element": null, "segregated_element": null, "method": "Periodic cells of alternating semiconductor and contact, each with two interfaces and its own orientation of the contact, which takes the strain. The learned potential PET-MAD chose each cell's endings and arrangement. Our DFT code then relaxed all but the semiconductor's middle in r²SCAN (PAW, 480 eV). A barrier joins r²SCAN's Fermi level to the bulk's HSE06 band edges through the electrostatic potential in that middle, with spin–orbit coupling in the valence edge. It and the interface energy are means of the cell's two interfaces. The interface energy is against the bulk semiconductor and the strained contact, whose strain energy is the learned potential's, at the chemical potentials given, which are in the middle of any range that is left free, and against the pure element for any added atoms. That with no reservoir has each cell at the potentials that favour it least, of those that the two crystals allow. A relaxation has settled once its forces are under 0.12 eV/Å and the next step promises under 0.03 eV, or once they are under 0.35 eV/Å and two steps have gained under 0.03 eV.", "check_against_measurements": {"summary": "This method failed its comparison with measurements on such contacts. Against published barriers of 12 compound contacts on Si and Ge, half of them sputtered nitrides and most with one reading, it was 0.30 eV off (root mean square). The difference between two contacts was 0.36 eV off, which is worse than the 0.26 eV of predicting none, and had the right sign in only 7 of 18 pairs that differ by 0.2 eV or more. Three of the nitrides, including the worst miss, had an amorphous layer at the interface, which the calculation lacks, but it fails without them too. SiGe and interface energies are unchecked. So these values are this method's, and aren't known to be a real contact's.", "properties": {}}, "notes": ["with one cell, the barrier is that of the arrangement found, and another search could give a different one", "every interface is clean and at 0 K; the search lets the outer 3 to 4 Å of each crystal mix, which for a reactive metal can take up most or all of the contact, as that may be only 11 Å thick", "the search is short and can miss the lowest arrangement, and the barriers have no image lowering or band bending", "the k-mesh is shifted to leave out the zone's centre, so states at a band's very edge aren't sampled; a negative barrier means that the Fermi level lies in the band, and its size is rough", "VASP supplied the band edges' small steps from the k-mesh to the true extrema, and the spin–orbit shift"], "electron_barrier_eV": 0.51, "hole_barrier_eV": 0.61, "hse06_band_gap_eV": 1.12, "interface_energy_J_per_m2": 0.48, "interface_energy_with_no_reservoir_J_per_m2": 1.42, "values_are": "means over the cells", "cells_without_a_result": 0, "barrier_standard_error_eV": 0.14, "barrier_standard_error_is": "from the 0.14 eV by which such a contact's cells usually scatter", "chemical_potentials_against_the_elements_eV": {"Si": 0.0, "Nb": -0.47, "Se": -0.93}, "cells": [{"contact_face": "(001)", "contact_strains_percent": [0.1, -2.1], "area_angstrom2": 118.4, "formula": "Nb50Se40Si144", "electron_barrier_eV": 0.51, "hole_barrier_eV": 0.61, "interface_energy_J_per_m2": 0.48, "k_mesh": [4, 2, 1], "largest_force_eV_per_angstrom": 0.088, "relaxation_settled": true, "thickest_mixed_layer_angstrom": 0.0, "contact_atoms": 90, "contact_atoms_over_3.6_angstrom_from_the_semiconductors": 60, "structure_from_the_learned_potential": {"lattice_angstrom": [[3.846, 7.693, 0.0], [-11.539, 7.693, 0.0], [-1.277, -0.674, 39.973]], "species": ["Se", "Se", "Se", "Se", "Se", "Nb", "Nb", "Nb", "Nb", "Nb", "Nb", "Nb", "Nb", "Nb", "Nb", "Se", "Se", "Se", "Se", "Se", "Se", "Se", "Se", "Se", "Se", "Si", "Si", "Si", "Si", "Si", "Si", "Si", "Si", "Si", "Si", "Si", "Si", "Si", "Si", "Si", "Si", "Si", "Si", "Si", "Si", "Si", "Si", "Si", "Si", "Si", "Si", "Si", "Si", "Si", "Si", "Si", "Si", "Si", "Si", "Si", "Si", "Si", "Si", "Si", "Si", "Si", "Si", "Si", "Si", "Si", "Si", "Si", "Si", "Si", "Si", "Si", "Si", "Si", "Si", "Si", "Si", "Si", "Si", "Si", "Si", "Si", "Si", "Si", "Si", "Si", "Si", "Si", "Si", "Si", "Si", "Si", "Si", "Si", "Si", "Si", "Si", "Si", "Si", "Si", "Si", "Si", "Si", "Si", "Si", "Si", "Si", "Si", "Si", "Si", "Si", "Si", "Si", "Si", "Si", "Si", "Si", "Si", "Si", "Si", "Si", "Si", "Si", "Si", "Si", "Si", "Si", "Si", "Si", "Si", "Si", "Si", "Si", "Si", "Si", "Si", "Si", "Si", "Si", "Si", "Si", "Si", "Si", "Si", "Si", "Si", "Si", "Si", "Si", "Si", "Si", "Si", "Si", "Si", "Si", "Si", "Si", "Si", "Si", "Si", "Si", "Si", "Si", "Si", "Si", "Se", "Se", "Se", "Se", "Se", "Se", "Se", "Se", "Se", "Se", "Nb", "Nb", "Nb", "Nb", "Nb", "Nb", "Nb", "Nb", "Nb", "Nb", "Se", "Se", "Se", "Se", "Se", "Se", "Se", "Se", "Se", "Se", "Nb", "Nb", "Nb", "Nb", "Nb", "Nb", "Nb", "Nb", "Nb", "Nb", "Nb", "Nb", "Nb", "Nb", "Nb", "Nb", "Nb", "Nb", "Nb", "Nb", "Nb", "Nb", "Nb", "Nb", "Nb", "Nb", "Nb", "Nb", "Nb", "Nb", "Se", "Se", "Se", "Se", "Se"], "cartesian_positions_angstrom": [[-7.802, 12.477, -16.693], [-6.307, 9.387, -16.678], [2.228, 7.873, -16.663], [-4.719, 6.299, -16.577], [-3.221, 3.204, -16.55], [-5.276, 11.784, -16.466], [-3.79, 8.733, -16.419], [-10.645, 7.188, -16.429], [-0.686, 2.612, -16.358], [-2.213, 5.594, -16.332], [-7.032, 12.928, -14.319], [-5.489, 9.747, -14.309], [2.982, 8.143, -14.21], [-2.403, 3.56, -14.129], [-4.077, 6.838, -14.106], [-3.029, 9.139, -13.972], [-9.923, 7.537, -13.901], [-1.617, 6.011, -13.845], [-4.557, 12.135, -13.784], [-6.665, 7.442, -13.76], [0.074, 2.883, -13.742], [2.151, 5.801, -13.642], [0.471, 8.753, -13.606], [-7.816, 10.629, -13.371], [-4.746, 4.33, -13.173], [-0.82, 3.804, -11.579], [3.142, 7.778, -11.549], [-4.336, 7.547, -11.48], [0.761, 7.882, -11.425], [-4.629, 11.519, -11.426], [-6.731, 7.61, -11.42], [-3.358, 3.911, -11.347], [-7.034, 11.479, -11.342], [-0.05, 5.818, -10.449], [-7.732, 13.525, -10.323], [-3.896, 9.55, -10.292], [-7.68, 5.751, -10.262], [-0.147, 1.95, -10.222], [-7.554, 9.518, -10.18], [0.066, 9.666, -10.101], [-3.805, 5.794, -10.042], [-9.629, 9.626, -8.988], [1.869, 5.699, -8.976], [-1.959, 9.632, -8.913], [-5.798, 13.555, -8.913], [-1.832, 5.843, -8.831], [-5.796, 5.656, -8.802], [-5.709, 9.596, -8.749], [-1.915, 1.975, -8.694], [-9.614, 11.518, -7.549], [-9.635, 7.751, -7.522], [1.908, 7.633, -7.513], [-5.77, 11.597, -7.504], [-1.9, 7.746, -7.482], [-5.762, 7.631, -7.458], [-1.943, 11.477, -7.442], [-1.886, 3.923, -7.424], [-7.7, 11.546, -6.147], [-7.704, 15.378, -6.14], [-3.831, 7.681, -6.119], [-3.868, 11.542, -6.111], [-7.709, 7.698, -6.133], [0.042, 3.847, -6.113], [0.012, 7.697, -6.119], [-3.843, 3.852, -6.111], [-7.693, 13.462, -4.76], [0.0, 1.923, -4.76], [-3.846, 9.616, -4.76], [-7.693, 5.77, -4.76], [-7.693, 9.616, -4.76], [0.0, 5.77, -4.76], [0.0, 9.616, -4.76], [-3.846, 5.77, -4.76], [-5.77, 9.616, -3.4], [-5.77, 13.462, -3.4], [-1.923, 5.77, -3.4], [-1.923, 9.616, -3.4], [-5.77, 5.77, -3.4], [-9.616, 9.616, -3.4], [1.923, 5.77, -3.4], [-1.923, 1.923, -3.4], [-5.77, 11.539, -2.04], [-9.616, 7.693, -2.04], [-1.923, 7.693, -2.04], [-1.923, 11.539, -2.04], [-5.77, 7.693, -2.04], [-9.616, 11.539, -2.04], [1.923, 7.693, -2.04], [-1.923, 3.846, -2.04], [-3.846, 7.693, -0.68], [-3.846, 11.539, -0.68], [0.0, 3.846, -0.68], [0.0, 7.693, -0.68], [-3.846, 3.846, -0.68], [-7.693, 7.693, -0.68], [-7.693, 11.539, -0.68], [3.846, 7.693, -0.68], [-3.846, 9.616, 0.68], [-7.693, 5.77, 0.68], [0.0, 5.77, 0.68], [0.0, 9.616, 0.68], [-3.846, 5.77, 0.68], [-7.693, 9.616, 0.68], [-7.693, 13.462, 0.68], [0.0, 1.923, 0.68], [-1.923, 5.77, 2.04], [-1.923, 9.616, 2.04], [-9.616, 9.616, 2.04], [1.923, 5.77, 2.04], [-1.923, 1.923, 2.04], [-5.77, 5.77, 2.04], [-5.77, 9.616, 2.04], [-5.77, 13.462, 2.04], [-1.923, 7.693, 3.4], [-1.923, 11.539, 3.4], [-9.616, 11.539, 3.4], [1.923, 7.693, 3.4], [-1.923, 3.846, 3.4], [-5.77, 7.693, 3.4], [-5.77, 11.539, 3.4], [-9.616, 7.693, 3.4], [0.0, 3.846, 4.76], [0.0, 7.693, 4.76], [-7.693, 7.693, 4.76], [-7.693, 11.539, 4.76], [3.846, 7.693, 4.76], [-3.846, 3.846, 4.76], [-3.846, 7.693, 4.76], [-3.846, 11.539, 4.76], [-0.01, 5.766, 6.119], [-0.042, 9.615, 6.112], [-7.67, 9.614, 6.11], [-7.71, 13.474, 6.119], [-0.003, 1.917, 6.111], [-3.836, 5.777, 6.14], [-3.839, 9.609, 6.146], [-7.676, 5.766, 6.132], [-1.96, 1.846, 7.422], [-9.596, 9.683, 7.44], [-5.778, 13.528, 7.456], [1.9, 5.716, 7.484], [-5.768, 9.558, 7.504], [-1.908, 5.829, 7.51], [-5.751, 5.714, 7.522], [-1.926, 9.639, 7.547], [-1.927, 3.794, 8.69], [-5.828, 11.562, 8.746], [-9.59, 7.81, 8.801], [1.832, 7.619, 8.832], [-5.742, 7.601, 8.915], [-9.58, 11.523, 8.915], [-1.872, 7.764, 8.973], [-1.911, 11.531, 8.986], [3.805, 7.665, 10.041], [-0.066, 3.792, 10.103], [-3.983, 11.636, 10.178], [-3.699, 3.818, 10.213], [-7.708, 7.707, 10.26], [-7.639, 11.603, 10.288], [-3.806, 7.625, 10.322], [0.045, 7.641, 10.445], [-4.506, 9.672, 11.338], [-0.496, 1.853, 11.351], [-6.911, 9.63, 11.415], [-8.656, 5.85, 11.417], [-0.762, 5.578, 11.422], [-7.206, 13.602, 11.477], [-3.143, 5.677, 11.548], [0.805, 9.656, 11.57], [-10.646, 9.121, 13.177], [-3.73, 10.523, 13.369], [-0.475, 4.707, 13.607], [-2.159, 7.655, 13.643], [-3.927, 2.878, 13.722], [-8.729, 6.019, 13.761], [-6.99, 9.019, 13.771], [1.614, 7.451, 13.839], [-5.471, 5.918, 13.893], [-8.523, 12.007, 13.964], [-7.469, 14.306, 14.1], [-1.448, 2.213, 14.123], [-2.993, 5.311, 14.204], [-6.059, 11.408, 14.3], [-4.516, 8.22, 14.313], [2.2, 7.864, 16.329], [-3.177, 3.156, 16.359], [-4.756, 6.27, 16.425], [-7.763, 12.419, 16.415], [-6.277, 9.365, 16.461], [-0.642, 2.563, 16.549], [-10.681, 7.16, 16.57], [-2.243, 5.586, 16.654], [-5.249, 11.764, 16.67], [-3.752, 8.674, 16.685], [-5.716, 3.83, 16.961], [-7.28, 6.936, 16.977], [-8.811, 10.01, 16.958], [1.226, 5.42, 16.942], [-0.341, 8.455, 16.927], [-3.932, 10.498, 18.642], [-5.487, 13.607, 18.622], [-10.869, 8.985, 18.596], [-0.866, 4.355, 18.611], [-2.4, 7.413, 18.64], [-3.753, 4.807, 18.836], [-5.306, 7.907, 18.838], [-6.833, 10.982, 18.821], [-8.371, 14.092, 18.805], [-2.215, 1.768, 18.782], [-8.052, 8.471, 18.983], [-9.578, 11.561, 18.962], [0.433, 6.936, 18.955], [-1.101, 9.982, 18.973], [-6.496, 5.379, 18.982], [-1.718, 5.854, 21.019], [-3.247, 8.922, 21.009], [-4.772, 12.01, 20.987], [-10.175, 7.411, 20.99], [-0.185, 2.807, 20.999], [-5.989, 9.497, 21.149], [-7.517, 12.573, 21.13], [2.469, 7.982, 21.134], [-2.916, 3.33, 21.188], [-4.452, 6.389, 21.163], [-5.803, 3.8, 21.37], [-7.338, 6.869, 21.344], [-8.894, 9.979, 21.322], [1.113, 5.372, 21.325], [-0.422, 8.433, 21.357], [-4.018, 10.469, 23.013], [-5.552, 13.542, 22.992], [-10.962, 8.955, 23.01], [-0.951, 4.331, 23.045], [-2.517, 7.367, 23.03]]}, "structure_relaxed_in_r2scan": {"lattice_angstrom": [[3.846, 7.693, 0.0], [-11.539, 7.693, 0.0], [-1.131, -0.651, 39.903]], "species": ["Se", "Se", "Se", "Se", "Se", "Nb", "Nb", "Nb", "Nb", "Nb", "Nb", "Nb", "Nb", "Nb", "Nb", "Se", "Se", "Se", "Se", "Se", "Se", "Se", "Se", "Se", "Se", "Si", "Si", "Si", "Si", "Si", "Si", "Si", "Si", "Si", "Si", "Si", "Si", "Si", "Si", "Si", "Si", "Si", "Si", "Si", "Si", "Si", "Si", "Si", "Si", "Si", "Si", "Si", "Si", "Si", "Si", "Si", "Si", "Si", "Si", "Si", "Si", "Si", "Si", "Si", "Si", "Si", "Si", "Si", "Si", "Si", "Si", "Si", "Si", "Si", "Si", "Si", "Si", "Si", "Si", "Si", "Si", "Si", "Si", "Si", "Si", "Si", "Si", "Si", "Si", "Si", "Si", "Si", "Si", "Si", "Si", "Si", "Si", "Si", "Si", "Si", "Si", "Si", "Si", "Si", "Si", "Si", "Si", "Si", "Si", "Si", "Si", "Si", "Si", "Si", "Si", "Si", "Si", "Si", "Si", "Si", "Si", "Si", "Si", "Si", "Si", "Si", "Si", "Si", "Si", "Si", "Si", "Si", "Si", "Si", "Si", "Si", "Si", "Si", "Si", "Si", "Si", "Si", "Si", "Si", "Si", "Si", "Si", "Si", "Si", "Si", "Si", "Si", "Si", "Si", "Si", "Si", "Si", "Si", "Si", "Si", "Si", "Si", "Si", "Si", "Si", "Si", "Si", "Si", "Si", "Se", "Se", "Se", "Se", "Se", "Se", "Se", "Se", "Se", "Se", "Nb", "Nb", "Nb", "Nb", "Nb", "Nb", "Nb", "Nb", "Nb", "Nb", "Se", "Se", "Se", "Se", "Se", "Se", "Se", "Se", "Se", "Se", "Nb", "Nb", "Nb", "Nb", "Nb", "Nb", "Nb", "Nb", "Nb", "Nb", "Nb", "Nb", "Nb", "Nb", "Nb", "Nb", "Nb", "Nb", "Nb", "Nb", "Nb", "Nb", "Nb", "Nb", "Nb", "Nb", "Nb", "Nb", "Nb", "Nb", "Se", "Se", "Se", "Se", "Se"], "cartesian_positions_angstrom": [[-7.872, 12.471, -16.66], [-6.395, 9.382, -16.643], [2.154, 7.864, -16.646], [-4.807, 6.285, -16.561], [-3.272, 3.212, -16.523], [-5.342, 11.774, -16.452], [-3.858, 8.724, -16.416], [-10.707, 7.196, -16.403], [-0.731, 2.598, -16.321], [-2.299, 5.626, -16.286], [-7.023, 12.922, -14.303], [-5.51, 9.822, -14.294], [2.98, 8.113, -14.176], [-2.444, 3.618, -14.074], [-4.064, 6.832, -14.094], [-3.073, 9.161, -13.97], [-9.941, 7.536, -13.874], [-1.601, 6.044, -13.81], [-4.547, 12.167, -13.716], [-6.638, 7.471, -13.757], [0.027, 2.865, -13.691], [2.111, 5.771, -13.666], [0.458, 8.77, -13.573], [-7.83, 10.639, -13.329], [-4.8, 4.348, -13.16], [-0.788, 3.815, -11.583], [3.139, 7.785, -11.535], [-4.304, 7.51, -11.473], [0.76, 7.875, -11.399], [-4.619, 11.532, -11.38], [-6.713, 7.615, -11.395], [-3.383, 3.9, -11.353], [-7.028, 11.466, -11.294], [-0.038, 5.817, -10.442], [-7.719, 13.539, -10.317], [-3.895, 9.52, -10.29], [-7.661, 5.758, -10.23], [-0.147, 1.956, -10.213], [-7.572, 9.499, -10.153], [0.06, 9.662, -10.092], [-3.788, 5.775, -10.021], [-9.641, 9.62, -8.963], [1.882, 5.694, -8.97], [-1.958, 9.635, -8.903], [-5.79, 13.562, -8.902], [-1.816, 5.831, -8.819], [-5.775, 5.643, -8.786], [-5.707, 9.58, -8.748], [-1.917, 1.976, -8.688], [-9.613, 11.518, -7.538], [-9.641, 7.745, -7.505], [1.91, 7.634, -7.521], [-5.766, 11.589, -7.514], [-1.897, 7.739, -7.483], [-5.751, 7.626, -7.456], [-1.944, 11.471, -7.426], [-1.885, 3.915, -7.418], [-7.694, 11.547, -6.148], [-7.711, 15.376, -6.135], [-3.825, 7.68, -6.116], [-3.872, 11.54, -6.108], [-7.704, 7.697, -6.134], [0.04, 3.846, -6.108], [0.015, 7.698, -6.121], [-3.839, 3.852, -6.106], [-7.693, 13.462, -4.76], [0.0, 1.923, -4.76], [-3.846, 9.616, -4.76], [-7.693, 5.77, -4.76], [-7.693, 9.616, -4.76], [0.0, 5.77, -4.76], [0.0, 9.616, -4.76], [-3.846, 5.77, -4.76], [-5.77, 9.616, -3.4], [-5.77, 13.462, -3.4], [-1.923, 5.77, -3.4], [-1.923, 9.616, -3.4], [-5.77, 5.77, -3.4], [-9.616, 9.616, -3.4], [1.923, 5.77, -3.4], [-1.923, 1.923, -3.4], [-5.77, 11.539, -2.04], [-9.616, 7.693, -2.04], [-1.923, 7.693, -2.04], [-1.923, 11.539, -2.04], [-5.77, 7.693, -2.04], [-9.616, 11.539, -2.04], [1.923, 7.693, -2.04], [-1.923, 3.846, -2.04], [-3.846, 7.693, -0.68], [-3.846, 11.539, -0.68], [0.0, 3.846, -0.68], [0.0, 7.693, -0.68], [-3.846, 3.846, -0.68], [-7.693, 7.693, -0.68], [-7.693, 11.539, -0.68], [3.846, 7.693, -0.68], [-3.846, 9.616, 0.68], [-7.693, 5.77, 0.68], [0.0, 5.77, 0.68], [0.0, 9.616, 0.68], [-3.846, 5.77, 0.68], [-7.693, 9.616, 0.68], [-7.693, 13.462, 0.68], [0.0, 1.923, 0.68], [-1.923, 5.77, 2.04], [-1.923, 9.616, 2.04], [-9.616, 9.616, 2.04], [1.923, 5.77, 2.04], [-1.923, 1.923, 2.04], [-5.77, 5.77, 2.04], [-5.77, 9.616, 2.04], [-5.77, 13.462, 2.04], [-1.923, 7.693, 3.4], [-1.923, 11.539, 3.4], [-9.616, 11.539, 3.4], [1.923, 7.693, 3.4], [-1.923, 3.846, 3.4], [-5.77, 7.693, 3.4], [-5.77, 11.539, 3.4], [-9.616, 7.693, 3.4], [0.0, 3.846, 4.76], [0.0, 7.693, 4.76], [-7.693, 7.693, 4.76], [-7.693, 11.539, 4.76], [3.846, 7.693, 4.76], [-3.846, 3.846, 4.76], [-3.846, 7.693, 4.76], [-3.846, 11.539, 4.76], [-0.018, 5.765, 6.122], [-0.043, 9.617, 6.109], [-7.671, 9.616, 6.109], [-7.718, 13.476, 6.117], [-0.011, 1.918, 6.107], [-3.831, 5.778, 6.136], [-3.849, 9.608, 6.149], [-7.686, 5.766, 6.134], [-1.965, 1.854, 7.421], [-9.601, 9.683, 7.428], [-5.792, 13.529, 7.458], [1.893, 5.722, 7.485], [-5.778, 9.566, 7.516], [-1.913, 5.828, 7.522], [-5.749, 5.717, 7.506], [-1.931, 9.637, 7.54], [-1.936, 3.794, 8.692], [-5.839, 11.576, 8.751], [-9.618, 7.818, 8.788], [1.809, 7.63, 8.822], [-5.758, 7.592, 8.904], [-9.592, 11.52, 8.906], [-1.891, 7.768, 8.972], [-1.909, 11.535, 8.966], [3.78, 7.688, 10.025], [-0.069, 3.8, 10.101], [-3.978, 11.656, 10.162], [-3.709, 3.814, 10.213], [-7.734, 7.7, 10.233], [-7.654, 11.635, 10.289], [-3.83, 7.617, 10.319], [0.028, 7.642, 10.443], [-4.525, 9.688, 11.301], [-0.478, 1.868, 11.359], [-6.934, 9.622, 11.379], [-8.687, 5.848, 11.404], [-0.777, 5.586, 11.407], [-7.251, 13.643, 11.477], [-3.155, 5.677, 11.539], [0.773, 9.646, 11.583], [-10.618, 9.111, 13.178], [-3.744, 10.512, 13.346], [-0.497, 4.69, 13.586], [-2.15, 7.688, 13.682], [-3.908, 2.902, 13.689], [-8.785, 5.985, 13.77], [-7.029, 8.984, 13.713], [1.563, 7.415, 13.812], [-5.484, 5.921, 13.871], [-8.506, 11.991, 13.968], [-7.515, 14.318, 14.1], [-1.439, 2.145, 14.08], [-3.022, 5.347, 14.183], [-6.07, 11.326, 14.301], [-4.558, 8.228, 14.311], [2.245, 7.829, 16.294], [-3.17, 3.162, 16.324], [-4.734, 6.258, 16.408], [-7.736, 12.422, 16.42], [-6.253, 9.373, 16.457], [-0.63, 2.55, 16.532], [-10.635, 7.168, 16.57], [-2.211, 5.589, 16.656], [-5.2, 11.765, 16.654], [-3.723, 8.676, 16.671], [-5.701, 3.828, 16.947], [-7.264, 6.942, 16.975], [-8.795, 10.01, 16.962], [1.238, 5.407, 16.933], [-0.312, 8.452, 16.901], [-3.9, 10.494, 18.63], [-5.457, 13.61, 18.605], [-10.848, 8.99, 18.588], [-0.839, 4.349, 18.608], [-2.375, 7.411, 18.631], [-3.717, 4.819, 18.819], [-5.261, 7.921, 18.826], [-6.784, 11.0, 18.804], [-8.33, 14.106, 18.784], [-2.172, 1.78, 18.77], [-8.001, 8.484, 18.984], [-9.516, 11.576, 18.956], [0.486, 6.953, 18.935], [-1.034, 9.992, 18.952], [-6.431, 5.397, 18.968], [-1.677, 5.849, 20.975], [-3.214, 8.919, 20.954], [-4.73, 12.011, 20.926], [-10.145, 7.404, 20.942], [-0.156, 2.81, 20.957], [-5.947, 9.495, 21.106], [-7.47, 12.574, 21.084], [2.526, 7.983, 21.091], [-2.866, 3.329, 21.14], [-4.4, 6.388, 21.126], [-5.728, 3.813, 21.323], [-7.273, 6.885, 21.306], [-8.83, 10.002, 21.282], [1.184, 5.391, 21.281], [-0.351, 8.453, 21.303], [-3.932, 10.486, 22.946], [-5.463, 13.554, 22.934], [-10.872, 8.975, 22.962], [-0.875, 4.352, 23.007], [-2.425, 7.397, 22.976]]}}], "notes_on_the_results": {"notes": ["the search could add or remove atoms at the chemical potentials given, as if from a reservoir, and the interface energy includes what that gained; had the two crystals been their only source, with pure elements left over, the same cells would give 1.42 J/m², or less if those elements reacted in turn"]}, "run_times": ["structure search with the learned potential PET-MAD, 2 runs (219 to 234 atoms): 1,178 to 1,523 s each on 16 vCPUs (AMD EPYC).", "r²SCAN relaxation in our DFT code (234 atoms): 552 s on 16 vCPUs (AMD EPYC).", "r²SCAN single point in our DFT code (234 atoms): 430 s on 60 vCPUs (AMD EPYC)."]}